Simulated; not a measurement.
{"formula": "Mg5Zr7", "space_group": "Cm", "property": "relaxed structure and formation energy", "method": {"name": "r²SCAN", "program": "dft", "known_error": "On alloys and other crystals with few anions or none in our tests, it missed measured formation enthalpies by 0.05 eV per atom and volumes by 1.5% on average. Its competing phases and elements may have used any of our builds. Put on one zero, their energies agreed within 0.13 meV per atom in nine of ten, but about one magnetic run in fifty ended in another state."}, "notes": ["A learned potential took the relaxation's first steps, and DFT finished it. No distortion of lower symmetry was looked for, except any that an order of spins or orbitals brings, so the crystal may be unstable against one.", "The hull is built from a list of measured and predicted phases of these elements, in the same method. Most of those were relaxed by a learned potential and then loosely by DFT, which in a few left the potential's cell as it was.", "In our tests the cohesive energies of 22 transition metals missed by 0.4 eV per atom on average, and a compound carries its elements' errors in proportion.", "The states at the Fermi level are averaged over about 0.1 eV.", "A label such as Mg1 counts that element's sites, in the structure's order.", "The formation energy is relative to hcp Mg and ω-Zr (lower in r²SCAN than its usual form).", "Our list of phases has no other structure of this formula, so none was compared."], "values": {"formation_energy_eV_per_atom": 0.041, "energy_above_hull_meV_per_atom": 60, "cohesive_energy_eV_per_atom": 3.99, "band_gap_eV": 0.0, "states_at_fermi_level_per_eV_per_atom": 0.72, "unenhanced_sommerfeld_coefficient_mJ_per_K2_per_mol_of_atoms": 1.7, "density_g_per_cm3": 4.6, "volume_Å3_per_atom": 22.88, "magnetic_order": "none", "dimensions_of_bonding": 3, "is_polar": true, "nearest_neighbours_Å": {"Zr–Zr": 3.07, "Mg–Mg": 3.09}, "neighbours": {"Mg1": "6 Mg at 3.09 to 3.22 Å and 6 Zr (2 at 3.21, 2 at 3.23 and 2 at 3.27 Å) [anticuboctahedron]", "Mg2 and Mg5": "5 Mg at 3.12 to 3.18 Å and 7 Zr at 3.17 to 3.33 Å", "Mg3": "7 Mg (1 at 3.09, 4 at 3.15 and 2 at 3.18 Å) and 5 Zr (2 at 3.20, 2 at 3.21 and 1 at 3.22 Å) [anticuboctahedron]", "Mg4": "9 Mg (1 at 3.12, 6 at 3.15 and 2 at 3.22 Å) and 3 Zr (2 at 3.19 and 1 at 3.21 Å) [anticuboctahedron]", "Zr1": "10 Zr at 3.07 to 3.25 Å and 2 Mg at 3.22 and 3.33 Å [cuboctahedron]", "Zr2 and Zr5": "6 Zr at 3.07 to 3.25 Å and 6 Mg at 3.19 to 3.27 Å [anticuboctahedron]", "Zr3": "8 Zr at 3.11 to 3.16 Å and 4 Mg at 3.27 Å [cuboctahedron]", "Zr4": "8 Zr at 3.14 to 3.28 Å and 4 Mg (2 at 3.17 and 2 at 3.22 Å) [cuboctahedron]", "Zr6 and Zr7": "9 Zr at 3.11 to 3.28 Å and 3 Mg at 3.21 to 3.27 Å [cuboctahedron]"}, "lowest_mixture_of_other_formulas": [{"formula": "MgZr", "space_group": "P4/nmm", "share_of_atoms": 0.833, "formation_energy_eV_per_atom": -0.023, "structure_is_from": "OQMD"}, {"formula": "Zr", "share_of_atoms": 0.167}], "energy_above_that_mixture_meV_per_atom": 60}, "structure": {"cell": {"a": 16.754, "b": 3.15, "c": 11.099, "beta": 110.41}, "sites": [["Mg", "2a", 0, 0, 0], ["Mg", "2a", 0.0533, 0, 0.755], ["Mg", "2a", 0.1619, 0, 0.243], ["Mg", "2a", 0.6677, 0, 1.0002], ["Mg", "2a", 0.8283, 0, 0.25], ["Zr", "2a", 0.1052, 0, 0.4917], ["Zr", "2a", 0.3316, 0, 0.9938], ["Zr", "2a", 0.3796, 0, 0.7422], ["Zr", "2a", 0.4417, 0, 0.5055], ["Zr", "2a", 0.4979, 0, 0.2532], ["Zr", "2a", 0.721, 0, 0.749], ["Zr", "2a", 0.7688, 0, 0.5008]], "relaxed_in": "r²SCAN", "before_relaxation": {"source": "a calculated one from the Alexandria database", "space_group": "Cm", "cell": {"a": 16.741, "b": 3.152, "c": 11.092, "beta": 110.41}, "sites": [["Mg", "2a", 0, 0, 0], ["Mg", "2a", 0.0537, 0, 0.7539], ["Mg", "2a", 0.1622, 0, 0.2428], ["Mg", "2a", 0.6682, 0, 0.9996], ["Mg", "2a", 0.8289, 0, 0.2486], ["Zr", "2a", 0.1062, 0, 0.4925], ["Zr", "2a", 0.3321, 0, 0.9931], ["Zr", "2a", 0.3811, 0, 0.7424], ["Zr", "2a", 0.4414, 0, 0.5034], ["Zr", "2a", 0.4978, 0, 0.2528], ["Zr", "2a", 0.7217, 0, 0.7486], ["Zr", "2a", 0.7702, 0, 0.4996]]}}, "notes_on_the_results": {"notes": ["No lower state came from starting with parallel or opposed spins."]}, "run_times": {"relaxation_and_ground_state": ["The learned potential PET-MAD, first guess at the structure, which DFT may not use (12 atoms): 14 s on 4 vCPUs (AMD EPYC).", "r²SCAN single point, 3 runs (12 atoms): from 18 s (144 k-points, light settings) to 52 s (40 k-points, spin-polarised) on 4 vCPUs (AMD EPYC), summing to 91 s.", "r²SCAN single point, 9 runs: from 13 s (12 atoms, 180 k-points, light settings) to 1.8 min (24 atoms, 72 k-points, spin-polarised, light settings) on 16 vCPUs (AMD EPYC), summing to 6.5 min.", "r²SCAN relaxation (12 atoms, 144 k-points, 7 steps): 26 s on 16 vCPUs (AMD EPYC).", "r²SCAN single point with band energies (12 atoms, 180 k-points, bands at 268 k-points): 31 s on 16 vCPUs (AMD EPYC).", "Together these used 2.1 vCPU-hours."]}}